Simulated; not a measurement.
{"formula": "CuSbS2", "space_group": "Pnma", "property": "the gap and the moments in a hybrid functional", "method": {"name": "a hybrid functional, starting from the crystal as relaxed in r²SCAN+rVV10", "program": "dft", "settings": {"hybrid": "B3LYP"}, "run_in": "B3LYP", "as_run": ["The DFT code calculated the crystal as relaxed in r²SCAN+rVV10, with no atom moved, in B3LYP, which has 20% exact exchange at every range, with parameters fitted to molecules."], "in_general": "Bands and any moments are made self-consistent in the hybrid from the ground state's magnetic order, with atoms held and without spin–orbit coupling. The less a crystal screens, the more exact exchange it needs. In our tests against 125 nonmagnetic solids' measured gaps, HSE06 was mostly nearer where PBE0 gave under 5 eV, which averaged 0.5 too wide. PBE0 was nearer above. Beyond 6.5 eV both fell short. The DFT code gives the levels and the moments, and our own scripts find the band edges among them."}, "notes": ["The DFT code calculated the crystal as relaxed in r²SCAN+rVV10, with no atom moved, in B3LYP, which has 20% exact exchange at every range, with parameters fitted to molecules."], "structure": {"cell": {"a": 6.045, "b": 3.772, "c": 14.409}, "sites": [["Cu", "4c", 0.2458, 0.25, 0.1736], ["Sb", "4c", 0.2738, 0.25, 0.9364], ["S", "4c", 0.1216, 0.25, 0.3224], ["S", "4c", 0.378, 0.25, 0.5986]], "relaxed_in": "r²SCAN+rVV10", "starting_structure": "a measured one from the Crystallography Open Database"}, "values": {"band_gap_by_B3LYP_in_eV": 2.04}, "notes_on_the_results": {"notes": ["Band gap (B3LYP): 2.04 eV, indirect, from the zone-boundary point k = (0, 0, 0.5) to a point near k = (0.49, 0.47, 0.47). The least direct gap is 2.08 eV, at a point near k = (0.13, 0, 0). r²SCAN+rVV10's own gap is 0.98 eV, from Γ to a point near k = (0.49, 0.47, 0.47), and its least direct gap is 1.04 eV. Here k is in the reciprocal axes of the conventional cell."]}, "run_times": {"this_calculation": ["B3LYP single point with band energies (16 atoms, 64 k-points, bands at 4 k-points): 3.0 min on 16 vCPUs (AMD EPYC)."]}}